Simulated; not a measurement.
{"formula": "Cs3KCd2Sn2", "space_group": "Pm", "property": "electric field gradients and quadrupole couplings", "method": {"name": "r²SCAN", "program": "dft", "known_error": "In our tests on 74 crystals, 83 quadrupole couplings of various elements lay typically 10% from the measured ones, and within 25% four times in five, though small ones can be far off."}, "notes": ["The gradients are for atoms at rest. Vzz is the tensor's principal value of largest size. A coupling is the size of eQVzz/h, for the isotope's tabulated quadrupole moment Q (Stone, IAEA, INDC(NDS)-0833, 2021). A site's number counts its element's sites in the structure's order.", "Spin–orbit coupling is left out, which can move the gradients at and beside Sn. In our tests it moved some heavy elements' by next to nothing, and Bi's in Bi₂Se₃ by over half."], "caution": "Some of these results are doubtful; see the notes after them.", "values": {"sites": {"Cs1": {"Vzz_1e21_V_per_m2": -5.29, "asymmetry": 0.02, "isotope": "133Cs", "quadrupole_coupling_size_MHz": 0.439, "highest_NQR_line_MHz": 0.094}, "Cs2": {"Vzz_1e21_V_per_m2": 3.23, "asymmetry": 0.98, "isotope": "133Cs", "quadrupole_coupling_size_MHz": 0.268, "highest_NQR_line_MHz": 0.051}, "Cs3": {"Vzz_1e21_V_per_m2": -4.45, "asymmetry": 0.14, "isotope": "133Cs", "quadrupole_coupling_size_MHz": 0.369, "highest_NQR_line_MHz": 0.079}, "K": {"Vzz_1e21_V_per_m2": -0.67, "asymmetry": 0.86, "Vzz_axis": "towards a neighbouring Sn", "isotope": "39K", "quadrupole_coupling_size_MHz": 0.972, "highest_NQR_line_MHz": 0.543}, "Cd": {"Vzz_1e21_V_per_m2": -24.9, "asymmetry": 0.25}, "Sn1": {"Vzz_1e21_V_per_m2": -6.03, "asymmetry": 0.32}, "Sn2": {"Vzz_1e21_V_per_m2": 4.04, "asymmetry": 0.56}}}, "structure": {"cell": {"a": 7.136, "b": 6.863, "c": 7.636, "beta": 106.99}, "sites": [["Cs", "1a", 0, 0, 0], ["Cs", "1a", 0.3536, 0, 0.6774], ["Cs", "1b", 0.081, 0.5, 0.3614], ["K", "1b", 0.7389, 0.5, 0.6881], ["Cd", "2c", 0.5399, 0.2479, 0.1902], ["Sn", "1a", 0.7836, 0, 0.4424], ["Sn", "1b", 0.3221, 0.5, 0.9239]], "relaxed_in": "r²SCAN", "starting_structure": "a calculated one from the Open Quantum Materials Database"}, "ground_state": {"method": "r²SCAN", "program": "dft", "energy_above_hull_meV_per_atom": 9, "magnetic_order": "none"}, "notes_on_the_results": {"notes": ["Where the asymmetry is near 1, Vzz's sign and axis say little.", "The remaining notes are on the crystal's structure and ground state.", "At its size, the gap in r²SCAN is typically 20 to 40% too narrow, by our tests, and can be under half the real one."]}, "run_times": {"this_property": ["r²SCAN single point with electric field gradients (8 atoms, 120 k-points): 34 s on 4 vCPUs (Intel Xeon)."]}}